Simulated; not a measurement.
{"formula": "LaCr2AmO6", "space_group": "Pmc2_1", "property": "refractive index and optical absorption", "method": {"name": "r²SCAN+U by independent particles, moved to HSE06's gap, without excitons, local fields, phonons or spin–orbit coupling", "program": "dft", "known_error": "We have no test on magnets, and in our tests on 54 other crystals with direct gaps over 1.2 eV, it missed the refractive index measured below the gap by 3% on average."}, "notes": ["Spin–orbit coupling, which is left out, splits a partly filled f shell, and may change the gap and this spectrum markedly.", "The onsets share the error of HSE06's gap. We have no test on such magnets, and in our tests on four magnetic dioxides of actinides HSE06 missed the measured gap by 0.3 eV on average.", "Coordinates of k are in the reciprocal axes of the conventional cell.", "The remaining notes are on the crystal's structure and ground state.", "Nearly all the compounds of Am from which the hull is built are copies of like elements' compounds, so a missing competing phase is likelier than usual.", "A partly filled 5f shell has several states in r²SCAN, and a calculation can end in one that is up to 0.1 eV per atom above the lowest, with another gap and another ranking of the magnetic orders. In our tests against measurement, r²SCAN bound trivalent americium too weakly, by about 0.8 eV for each Am atom, and tetravalent by 0.4. So it can make americium divalent where it really isn't.", "The ground state's moments on americium are the spins alone, without the orbital moments that spin–orbit coupling brings. In trivalent americium, the usual kind, the orbital moment cancels the spin, so americium may really have no moment.", "r²SCAN puts the filled 5f levels of americium too high and the empty ones too low, so the real gap may be much wider than r²SCAN's, as it was by 1.5 to 2 eV in our tests of three dioxides.", "With spin–orbit coupling a gap in r²SCAN+U is usually too narrow, so it needn't be nearer the real one than the gap without.", "r²SCAN+U can choose the wrong magnetic order, or give one to a crystal that really has none."], "caution": "Some of these results are doubtful; see the notes after them.", "values": {"refractive_index_at_long_wavelengths": 2.17, "electronic_permittivity": 4.7, "refractive_index_at_589_nm": 2.22, "refractive_index_at_589_nm_by_polarisation": {"along a": 2.2, "along b": 2.24, "along c": 2.24}, "birefringence_at_long_wavelengths": 0.024, "birefringence_at_589_nm": 0.039, "abbe_number": 24, "onset_of_direct_absorption_at_1_per_μm_eV": 3.13, "onset_above_band_gap_eV": 0.04, "onset_of_direct_absorption_at_10_per_μm_eV": 3.25, "direct_absorption_at_589_nm_per_μm": 0, "efficiency_of_an_ideal_solar_cell_0.5_μm_thick_by_direct_absorption_percent": 3.0}, "structure": {"cell": {"a": 7.773, "b": 5.455, "c": 5.485}, "sites": [["La", "2a", 0, 0.2449, 0], ["Cr", "4c", 0.253, 0.2497, 0.4668], ["Am", "2b", 0.5, 0.2527, 0.9319], ["O", "2a", 0, 0.3131, 0.4565], ["O", "2b", 0.5, 0.1768, 0.4836], ["O", "4c", 0.2196, 0.0447, 0.7612], ["O", "4c", 0.2887, 0.455, 0.1717]], "relaxed_in": "r²SCAN+U (U = 1 eV on Cr)", "starting_structure": "a guess, made by putting other elements into another crystal's structure, with its cell estimated from like compounds, by learned potentials and a fit to DFT's volumes"}, "ground_state": {"method": "r²SCAN+U", "program": "dft", "energy_above_hull_meV_per_atom": 5, "magnetic_order": "ferrimagnetic"}, "notes_on_the_results": {"notes": ["Every transition is moved up by 2.43 eV, which makes the least direct gap 3.09 eV, as in HSE06. That is also its band gap.", "The transition across r²SCAN+U's least direct gap, at a point near k = (0, 0.48, 0.43), is forbidden or nearly so: its Kane energy 2|p|²/m is under 0.01 eV. No transition at that point up to 3.0 eV higher has a mean Kane energy of 1 eV.", "The polarisations' onsets lie close together: their spread, from where one reaches 1 per μm to where all do, is 0.03 eV.", "Up to 10 eV, the mean ε₂, smoothed by 0.1 eV, has peaks of 1.4 at 3.3 eV, 0.50 at 3.9 eV, 4.4 at 7.2 eV and 6.6 at 8.7 eV.", "Sunlight (AM1.5G) offers 1.4 mA/cm² above the band gap of 3.09 eV, of which a film 500 nm thick on a mirror, with no reflection at its front, absorbs 1.2. With only the radiative loss of a perfect absorber with that gap, a film's efficiency would be 3.0%. That is as uncertain as the absorption near the edge.", "The shift exceeds the gap that it corrects, so the strength of the absorption near the edge is uncertain. Where that absorption is strong, the index is uncertain too, even at long wavelengths. In a magnet one shift for all transitions is crude, and those within an ion's own shell, which colour many such crystals, are missing. Its magnetic order, with its orbitals, has less symmetry than the given structure, and so adds to any difference between polarisations. Domains, or warmth, would average that part out. With Am, spin–orbit coupling could lower the edge by anything from almost nothing to about 1.2 eV, and no value from this spectrum is corrected for that. If p, d or f levels of Am form a band edge, spin–orbit coupling mixes them, which can brighten a weak or forbidden transition, though not one that parity forbids. r²SCAN+U misplaces the f levels of La and Am, so the transitions from or to them are unreliable.", "The order of its spins splits polarisations that the given structure makes alike, so the spread of the onsets is unsure, and the birefringence may owe something to that order."]}, "run_times": {"this_property": ["HSE06 single point with band energies, 2 runs (20 atoms, 36 k-points, bands at 9 k-points, spin-polarised): 6.7 to 15 min each on 16 vCPUs.", "PBEsol+U single point, 2 runs (20 atoms, 12 k-points, spin-polarised): 24 to 32 s each on 4 vCPUs (Intel Xeon).", "PBEsol+U search for the lowest filling of the orbitals (20 atoms, 12 k-points, spin-polarised, light settings): 2.1 min on 4 vCPUs (Intel Xeon).", "r²SCAN+U single point with independent-particle optics, 2 runs (20 atoms, 200 k-points, spin-polarised): 4.1 min (1 k-point for the optics, 94 empty bands) and 36 min (122 empty bands, k·p interpolation between the k-points) on 16 vCPUs (Intel Xeon).", "Together these used 17 vCPU-hours."]}}